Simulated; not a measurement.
{"title": "Al dissolved in Zr", "series": ["Al in elemental metals, on the host's site", "Guests in Zr, on the host's site"], "method": "Plane-wave PAW DFT in our DFT code, in a neutral periodic cell of the ideal crystal, of fixed size, at 0 K, with no zero-point energy or spin–orbit coupling. The learned potential PET-MAD-S 1.6 proposed starting structures, and gives none of the values. r²SCAN relaxed them with quicker settings: a 2×2×2 k-mesh, a smearing of 0.2 eV, coarser grids, larger cores for a host's late metals, and plane waves that fade out around 390 eV. r²SCAN's energies are single points at those structures, on a 5×5×4 mesh (interpolated from a coarser one) with that cutoff at 390 eV and a search for lower electronic and magnetic states, and are extrapolated from a smearing of 0.1 eV to none. PBEsol, RPBE and optB86b-vdW gave single points on the coarse mesh, with spin only where r²SCAN has moments and with those structures stretched to each one's own lattice, and take r²SCAN's correction for the mesh.", "definitions": "A solution energy is that of putting one guest atom in the crystal, and is positive where that costs energy. The guest comes from face-centred cubic Al. A removed host atom joins the host. A relaxation volume is by how much the defect would swell the crystal at a fixed shape (which the bulk modulus also assumes), from the cell's pressure. The strain energy is roughly what that swelling would take off the solution energy, and hasn't been taken off. A route's highest saddle includes the making of any vacancy, and so is its activation energy in equilibrium, along its easiest direction. Routes and sites that aren't listed aren't compared, and may be lower.", "known_errors": "These solution energies haven't been checked against measurements. In metals, solutes' activation energies by vacancies were on average 6% off the measured ones, and their differences 74%. That misses our mark for the differences. In tests, a final mesh 1.6 times as dense moved 9 solution energies by 0.03 eV on average (0.9% of their size, and 0.06 eV at most). Cells of twice the size moved 15 solution energies by 0.05 eV on average (1.4% of their size, and 0.19 eV at most). VASP in our DFT code's place moved 9 solution energies by 0.01 eV on average (0.3% of their size, and 0.03 eV at most).", "host": {"name": "Zr", "structure": "hexagonal close-packed", "space_group": "P6_3/mmc (194)", "r²SCAN lattice constants, Å": [3.245, 3.245, 5.155], "r²SCAN bulk modulus, GPa": 95, "supercell": "96 sites, at least 12.98 Å from their images"}, "sites": {"on the Zr site": {"solution energy, eV": {"r²SCAN": -0.86, "PBEsol": -0.87, "RPBE": -0.79, "optB86b-vdW": -0.85}, "agreement": "r²SCAN, PBEsol, RPBE and optB86b-vdW put it from -0.87 to -0.79 eV, a spread of 9% of r²SCAN's value.", "in r²SCAN": {"guest's nearest atoms' distances, Å": {"Zr": [3.11, 3.11, 3.11, 3.11, 3.11, 3.11, 3.18, 3.18, 3.18, 3.18, 3.19, 3.19]}, "guest's moment, μB": 0.0, "relaxation volume, Å³": -9.4, "those distances in the perfect crystal, Å": {"Zr": [3.19, 3.19, 3.19, 3.19, 3.19, 3.19, 3.24, 3.24, 3.24, 3.24, 3.24, 3.24]}, "guest's distance from the site, Å": 0.0, "largest move of a host atom, Å": 0.08, "strain energy of the fixed cell, eV": 0.01, "atoms around the guest (x y z from it, Å)": "Zr 0.00 1.81 2.52; Zr -1.57 -0.91 2.53; Zr 0.01 1.81 -2.53; Zr -1.57 -0.91 -2.53; Zr 1.58 -0.91 2.52; Zr 1.57 -0.91 -2.53; Zr -1.56 -2.77 0.00; Zr 1.62 2.74 0.00; Zr 3.18 0.03 0.00; Zr -1.62 2.74 0.00; Zr -3.19 0.03 0.00; Zr 1.56 -2.78 0.00"}}}, "compared": {"each route's highest saddle over the guest on its lowest site, eV": {"by vacancies": {"r²SCAN": 3.43, "PBEsol": 3.26, "RPBE": 3.08, "optB86b-vdW": 3.19}}}, "run_times": ["r²SCAN relaxation of the perfect supercell, in our DFT code (96 atoms): 91 s on 16 vCPUs (AMD EPYC).", "r²SCAN single points at the full cutoff, on the fine mesh with a search for lower electronic states, and on the coarse mesh, in our DFT code, 2 runs (96 atoms): 557 to 1,094 s each on 16 vCPUs (AMD EPYC).", "single points in PBEsol, RPBE, optB86b-vdW, in our DFT code, 2 runs (96 atoms): 147 to 157 s each on 8 vCPUs (AMD EPYC).", "relaxations of a reference crystal or molecule in each functional, in our DFT code, 4 runs (2 to 4 atoms): 5 to 13 s each on 8 vCPUs (AMD EPYC).", "a search for single sites' forms with the learned potential PET-MAD-S 1.6, which only proposes structures (96 atoms): 55 s on 4 vCPUs (AMD EPYC).", "r²SCAN relaxations of one site, in our DFT code (96 atoms): 105 s on 8 vCPUs (AMD EPYC)."]}